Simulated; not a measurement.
{"material": "amorphous Sb₂₇Ge₁₇Se₅₆", "family": "infrared chalcogenide glasses", "design": {"base": "Se", "second": "Ge", "second_percent": 17, "third": "Sb", "third_percent": 27, "fourth": null, "fourth_percent": 0}, "nominal_atomic_percent": {"Ge": 17.0, "Sb": 27.0, "Se": 56.0}, "method": "One cell of this glass, which learned potentials quenched from the melt and DFT then relaxed. One cell's values scatter about the glass's. The melts were cooled under a load, which was chosen to bring six trial glasses near their measured densities. So fast a quench leaves more disorder than a real glass has, and the composition may really crystallise or unmix. VASP then calculated the cells in r²SCAN+rVV10 at one k-point, without spin. A cell counts as relaxed if no force is over 0.15 eV/Å. A learned potential proposes how the ions follow a strain or a field, and directions in which it slides are pinned. That can leave one cell's modulus a fifth too high. The moduli are Voigt's averages, an upper bound. Neighbours are counted within 0.4 Å of the sum of their covalent radii but not across four-membered rings, and their means are over the atoms. The mean bond length averages each kind of bond's median. The formation energy is from the elements' crystals and molecules, whose runs had their own cutoff and k-meshes, with no correction. The electrons' responses are plain r²SCAN's. The spectrum is of independent electrons on a finer mesh, with the empty bands raised by HSE06's shift. Tauc's line is fitted where α is 100,000 to 400,000 per cm. The index is at 1550 nm, from that spectrum alone. The index leaves out the defects' absorption, below the Tauc gap or under 0.25 eV in r²SCAN. A nearly gapless cell's index can be a fifth from the others'.", "check_against_measurements": {"summary": "Against measurements on chalcogenide films and glasses, this method's mean error, and its root-mean-square error in a change, were: density 3% low and 4% (32 cases, and 1 with no value); Young's modulus 14% low and 20% (32 cases); index 7% high and 11% (18 cases); dielectric constant κ 4% high and 24% (8 cases, and 2 with no value); Tauc gap 22% low and 29% (27 cases). Over amorphous materials of all sorts, they were 1% high and 2% for 50 bond lengths, and 1% high and 13% for 53 coordination numbers. Between like materials the Tauc gap did no better than predicting no change. There were too few cases to judge dielectric constant κ. No formation energy or thermal conductivity was compared.", "properties": {"density": {"bar": "met", "least_change_taken_as_resolved": "10%"}, "Young's modulus": {"bar": "missed, with an error in a change of 20%, against a bar of 13% and 44% for predicting no change", "least_change_taken_as_resolved": "22%"}, "refractive index": {"bar": "missed, with an error in a change of 11%, against a bar of 3.5% and 22% for predicting no change", "least_change_taken_as_resolved": "13%"}, "mean bond length": {"bar": "missed, with an error in a change of 2.7% among films, against a bar of 2% and 22% for predicting no change", "least_change_taken_as_resolved": "4%"}, "mean coordination number": {"bar": "missed, with an error in a change of 13% (15% among films), against a bar of 10% and 69% for predicting no change", "least_change_taken_as_resolved": "17%"}}, "failed": {"Tauc gap, between like materials": "an error in a change of 29%, against a bar of 9% and 24% for predicting no change"}}, "atoms_in_the_cell": {"Ge": 17, "Sb": 26, "Se": 55}, "density_g_per_cm3": 5.09, "youngs_modulus_gpa": 23.103, "mean_coordination": 2.735, "mean_bond_length_angstrom": 2.573, "formation_energy_ev_per_atom": -0.154, "static_dielectric_constant": 19.007, "refractive_index": 3.487, "tauc_gap_ev": 0.971, "bulk_modulus_gpa": 17.453, "shear_modulus_gpa": 9.029, "electronic_dielectric_constant": 12.923, "hse06_gap_between_levels_at_gamma_ev": 0.846, "failures": [], "structure_from_the_learned_potential": {"cubic_cell_side_angstrom": 14.138, "positions_angstrom": {"Ge": [[7.93, 5.764, 9.62], [9.978, 10.622, 5.733], [7.15, 7.977, 7.054], [5.056, 0.816, 0.547], [1.748, 12.698, 9.901], [6.92, 3.493, 13.199], [2.589, 2.865, 3.435], [1.163, 3.38, 0.077], [4.521, 1.821, 6.01], [11.784, 8.781, 4.713], [7.505, 11.12, 9.168], [6.128, 14.088, 8.839], [9.525, 3.555, 10.998], [8.071, 9.58, 2.199], [3.675, 8.21, 5.726], [11.735, 14.092, 1.329], [11.85, 0.056, 8.804]], "Sb": [[1.059, 0.55, 6.129], [9.152, 12.014, 2.873], [11.781, 7.816, 12.569], [11.681, 2.219, 4.707], [1.3, 9.008, 3.126], [4.089, 5.496, 13.609], [13.073, 5.619, 3.568], [7.75, 6.227, 1.763], [13.55, 11.242, 7.804], [3.881, 6.498, 8.872], [5.363, 9.754, 1.467], [4.806, 12.523, 11.725], [6.24, 8.731, 13.046], [13.094, 3.03, 11.402], [2.474, 9.466, 13.947], [8.131, 1.991, 2.618], [9.512, 0.97, 0.256], [2.806, 0.358, 2.444], [0.755, 6.407, 11.374], [4.585, 1.92, 9.965], [7.979, 3.231, 6.589], [0.532, 7.682, 7.199], [10.826, 11.816, 12.684], [13.468, 1.678, 2.352], [11.779, 3.553, 7.414], [11.11, 7.908, 8.858]], "Se": [[8.771, 12.514, 0.248], [8.635, 7.766, 3.656], [12.411, 6.646, 5.973], [6.609, 1.189, 12.67], [8.223, 13.536, 9.698], [1.031, 3.127, 5.225], [11.697, 12.118, 2.722], [6.96, 10.926, 11.829], [1.229, 1.012, 0.279], [2.492, 3.792, 12.306], [9.485, 0.873, 4.612], [3.447, 10.076, 4.334], [11.819, 9.915, 14.074], [13.505, 1.948, 8.477], [9.729, 2.176, 8.216], [6.421, 4.119, 8.436], [12.771, 13.339, 13.461], [9.162, 4.125, 13.53], [9.725, 8.325, 11.004], [11.59, 4.961, 10.525], [13.871, 10.075, 4.975], [12.295, 7.84, 2.483], [6.396, 0.104, 2.532], [5.295, 7.137, 1.926], [5.884, 5.014, 11.696], [5.59, 3.827, 0.989], [3.156, 2.463, 7.829], [13.469, 12.577, 10.197], [2.095, 4.649, 1.895], [10.661, 10.379, 8.117], [11.022, 1.544, 11.45], [9.09, 6.578, 7.32], [3.178, 7.401, 11.227], [1.062, 5.577, 8.667], [6.363, 7.893, 9.337], [13.504, 8.635, 10.724], [5.236, 11.979, 8.366], [7.572, 10.1, 6.078], [3.201, 8.886, 7.966], [0.966, 7.388, 14.05], [5.575, 6.784, 5.715], [2.469, 0.58, 10.938], [1.96, 12.171, 7.596], [13.033, 3.991, 14.002], [4.429, 12.526, 0.103], [10.789, 4.362, 3.496], [2.737, 10.93, 11.175], [12.432, 13.172, 6.492], [4.732, 3.498, 4.371], [0.426, 13.766, 3.634], [6.675, 0.876, 6.522], [8.598, 8.259, 0.121], [1.952, 6.624, 5.265], [3.554, 13.985, 5.164], [1.189, 10.99, 1.431]]}}, "structure_relaxed_by_dft": {"cubic_cell_side_angstrom": 14.182, "positions_angstrom": {"Ge": [[8.005, 5.891, 9.677], [10.083, 10.456, 5.648], [7.236, 7.879, 7.08], [5.034, 0.715, 0.614], [1.651, 12.7, 9.828], [6.865, 3.52, 13.329], [2.475, 2.95, 3.538], [1.16, 3.45, 0.129], [4.531, 1.787, 5.989], [11.857, 8.727, 4.788], [7.54, 11.224, 9.273], [6.207, 0.032, 8.791], [9.49, 3.464, 11.03], [8.361, 9.486, 2.196], [3.787, 8.156, 5.604], [11.723, 14.163, 1.315], [11.946, 0.05, 8.762]], "Sb": [[0.871, 0.477, 6.283], [9.274, 11.942, 3.006], [11.698, 7.828, 12.728], [11.782, 1.952, 4.858], [1.664, 9.091, 2.896], [4.041, 5.594, 13.597], [13.045, 5.532, 3.657], [7.684, 6.228, 1.665], [13.574, 10.937, 7.755], [3.641, 6.461, 8.772], [5.684, 9.914, 1.658], [4.649, 12.648, 11.709], [6.217, 8.938, 13.142], [13.063, 3.064, 11.556], [2.467, 9.317, 0.111], [8.127, 1.932, 2.635], [9.441, 0.951, 0.199], [2.821, 0.436, 2.596], [0.727, 6.384, 11.403], [4.585, 1.937, 9.926], [8.009, 3.482, 6.67], [0.568, 7.919, 6.96], [10.848, 11.829, 12.782], [13.49, 1.656, 2.412], [11.887, 3.535, 7.391], [11.487, 8.058, 9.001]], "Se": [[8.836, 12.482, 0.352], [8.777, 7.587, 3.575], [12.46, 6.659, 6.052], [6.596, 1.213, 12.762], [8.267, 13.662, 9.75], [0.865, 3.192, 5.267], [11.79, 12.205, 2.767], [6.922, 11.109, 11.898], [1.247, 1.098, 0.332], [2.458, 3.84, 12.36], [9.504, 0.734, 4.533], [3.682, 10.144, 4.342], [11.801, 9.95, 0.037], [13.578, 1.991, 8.608], [9.78, 2.236, 8.163], [6.455, 4.142, 8.578], [12.8, 13.385, 13.528], [9.161, 4.01, 13.643], [9.83, 8.496, 11.019], [11.523, 4.96, 10.637], [13.797, 10.154, 5.146], [12.411, 7.847, 2.587], [6.501, 14.118, 2.533], [5.297, 7.334, 1.918], [5.979, 5.16, 11.851], [5.45, 3.902, 1.01], [3.188, 2.504, 7.801], [13.468, 12.663, 10.217], [2.072, 4.728, 1.947], [10.767, 10.428, 8.047], [11.038, 1.521, 11.521], [9.135, 6.466, 7.367], [3.12, 7.397, 11.194], [1.035, 5.739, 8.575], [6.432, 7.933, 9.33], [13.437, 8.656, 10.863], [5.363, 12.091, 8.297], [7.7, 9.973, 6.044], [3.266, 8.901, 7.844], [0.769, 7.335, 13.966], [5.678, 6.712, 5.721], [2.448, 0.537, 10.851], [1.887, 12.215, 7.509], [13.063, 4.071, 14.111], [4.239, 12.583, 0.045], [10.784, 4.262, 3.676], [2.708, 10.984, 11.102], [12.489, 13.609, 6.344], [4.659, 3.516, 4.402], [0.475, 13.796, 3.623], [6.745, 1.025, 6.514], [8.611, 8.198, 14.181], [2.175, 6.584, 4.992], [3.603, 13.981, 5.18], [1.017, 11.059, 1.324]]}}, "run_times": ["melt and quench on a learned NEP in LAMMPS, and an anneal on PET-MAD-S 1.6, 6 runs (98 to 102 atoms): 915 to 1,157 s each on 4 vCPUs (AMD EPYC).", "r²SCAN+rVV10 relaxation in VASP, 6 runs (98 to 102 atoms): 484 to 2,407 s each on 16 vCPUs (AMD EPYC, Intel Xeon).", "r²SCAN response to a field in VASP, 4 runs (98 to 102 atoms): 2,229 to 3,463 s each on 16 vCPUs (AMD EPYC, Intel Xeon).", "r²SCAN+rVV10 force constants in VASP, 4 runs (98 to 102 atoms): 500 to 1,084 s each on 16 vCPUs (AMD EPYC, Intel Xeon).", "r²SCAN+rVV10 elastic constants in VASP, 6 runs (98 to 102 atoms): 654 to 1,270 s each on 16 vCPUs (AMD EPYC, Intel Xeon).", "HSE06 levels in VASP, 4 runs (98 to 102 atoms): 136 to 267 s each on 16 vCPUs (AMD EPYC, Intel Xeon).", "r²SCAN optical spectrum in VASP, 4 runs (98 to 102 atoms): 679 to 827 s each on 16 vCPUs (AMD EPYC, Intel Xeon)."]}